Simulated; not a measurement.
{"formula": "KYCdCl6", "space_group": "P-31c", "property": "orbital make-up of the electronic states", "method": {"name": "r²SCAN+rVV10, with Löwdin's projections of the states", "program": "our DFT code", "known_error": "In our tests on 61 crystals, our DFT code and VASP agreed within 0.05 eV on a centre and 1 point on a share nine times in ten, but another choice of orbitals often changes a share by 10 to 60% of itself, and typically moves a centre by 0.1 eV, or by 0.3 for an early metal's d and 0.7 for a metal's p."}, "notes": ["Our DFT code projects the states on free atoms' orbitals, made orthogonal by Löwdin's method, and our own script averages over energy, so counts and shares are approximate.", "A shell's centre is the mean energy of the middle 80% of its filled states, over all its element's atoms, and its marks are the means around their 10% and 90% points. Its count includes its share of the bonds, so a formally empty shell has one too.", "In our tests against measurement (in arXiv:1505.05245 and arXiv:2007.11150), r²SCAN put the d states of Zn and Cd 1.6 to 3.2 eV too high.", "Energies are from the valence-band top, and states are counted down to −17 eV. A shell may have gaps between its marks, so its centre is a mean and needn't be a level. Weight in a distant band can pull a mark far out, and the centre too.", "The shares of the highest filled and the lowest empty state are means over any states that are degenerate with them. Those within 0.3 eV can differ, since a flatter band nearby can outweigh that state.", "The d shell of Y is wide enough to take in part of the neighbours' states, so its weight in the filled states can be too high.", "The remaining notes are on the crystal's structure and ground state.", "The gap of a halide in r²SCAN+rVV10 is typically 25 to 35% too narrow, by our tests."], "caution": "Some of these results are doubtful; see the notes after them.", "values": {"filled_shells": {"K 3p": {"electrons_per_atom": 6.0, "centre_eV": -10.81, "lower_mark_eV": -10.8, "upper_mark_eV": -10.8}, "Y 4d": {"electrons_per_atom": 1.6, "centre_eV": null, "lower_mark_eV": null, "upper_mark_eV": -0.8}, "Cd 4d": {"electrons_per_atom": 10.0, "centre_eV": -6.13, "lower_mark_eV": -6.2, "upper_mark_eV": -5.7}, "Cl 3p": {"electrons_per_atom": 5.6, "centre_eV": -1.03, "lower_mark_eV": -2.2, "upper_mark_eV": -0.1}}, "shares_within_0.3_eV_of_the_valence_band_top_percent": {"Cl 3p": 96, "Cd 4d": 3, "the rest": 1}, "shares_within_0.3_eV_of_the_conduction_band_bottom_percent": {"Y 4d": 35, "Cl 3p": 10, "the rest": 55}, "shares_of_the_highest_filled_state_percent": {"Cl 3p": 95, "Cd 4d": 4, "the rest": 1}, "shares_of_the_lowest_empty_state_percent": {"Y 4d": 21, "Cl 3p": 8, "the rest": 71}}, "structure": {"cell": {"a": 6.84, "c": 13.135}, "sites": [["K", "2b", 0, 0, 0], ["Y", "2c", "1/3", "2/3", 0.25], ["Cd", "2d", "2/3", "1/3", 0.25], ["Cl", "12i", -0.0011, 0.3687, 0.1354]], "relaxed_in": "r²SCAN+rVV10", "starting_structure": "a calculated one from the Alexandria database"}, "ground_state": {"method": "r²SCAN+rVV10", "program": "our DFT code", "energy_above_hull_meV_per_atom": 24, "magnetic_order": "none"}, "notes_on_the_results": {"notes": ["Part of Y 4d lies far down, among the s bands, which pull its lower mark down to −13.3 eV, and can pull its centre too, which comes out at −3.23 eV, so neither is given as a value.", "The highest energy at which K 3p holds most of the states is −10.75 eV, and the next band begins 4.50 eV above that.", "The rest of the states lies in shells that aren't named, such as most elements' outer s, or in no orbital, as between the atoms. At the conduction-band bottom it is so large that the named shells are a poor description. Most metals' empty p shells aren't projected on, so their neighbours' counts and shares take in part of that weight."]}, "run_times": {"this_property": ["Our DFT code, r²SCAN+rVV10 single point with density of states (18 atoms, 75 k-points, 500-point k-mesh for the density of states): 22 s on 16 vCPUs (AMD EPYC)."]}}